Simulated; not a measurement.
{"material": "amorphous SiO₂/largely crystalline HfO₂ with an oxide layer of 75% Dy and 25% Ca", "family": "dipole layers between amorphous silica and largely crystalline hafnia", "design": {"dopant": "Ca", "codopant": "Dy", "share": 75}, "added_cations_1e14_per_cm2": {"Ca": 1.81, "Dy": 5.44}, "method": "Learned potentials made this structure. NEP89 quenched the two films, and PET-MAD relaxed them, and then, with every mass set to 25 u, melted the middle of the stack at 5000 K, held it at 3200 K for 4.5 ps, cooled it to 1400 K in 9 ps and then to 100 K, and relaxed it. r²SCAN in our DFT code at 500 eV (PAW, Γ point, dipole correction) then relaxed it for up to 12 steps, towards 0.12 eV/Å. Atoms tagged 0 stayed where the potentials put them, and those tagged 2 moved as one body. The undoped stacks' and crystalline oxides' values were calculated beforehand in our DFT code, with the same PAW files. A threshold shift is the vacuum step of a blank, which is the same stack with a layer of HfO₂, less this stack's. The learned potential is poor for open 4f shells, so it melted Y in place of Dy, and only the DFT relaxation tells the two apart. There Dy is trivalent, with its 4f electrons held in the core, so their levels are left out of the gap.", "check_against_measurements": "This method missed its check: for six elements, differences between mean shifts were 0.32 V off, where 0.25 was allowed and predicting no change gives 0.44. That supports a large change's direction, and not its size. The other quantities are unchecked. No measured shift was compared for Ca. Measured with Dy alone, in other stacks: about −0.25 V from a 1 nm cap, of which an unknown share reached the interface (Van Elshocht et al., Journal of Vacuum Science and Technology B 27, 209, 2009).", "limits": "There is no silicon channel, gate metal or fixed charge, and the layer was put at the interface by hand. The potentials have no explicit long-range electrostatics. PET-MAD's energies favour large dipoles more than r²SCAN's do, so it probably exaggerates differences between layers. The slab's free faces can set its gap. The melt's height is fixed by an assumed volume for each oxide, which the added thickness mostly repeats.", "note": "This is one small glass. Its step scatters from glass to glass by 0.6 to 1.2 V, depending on the layer, so only the mean of many is a prediction. A state's shares are as our DFT code divides it among the atoms, and another division would give other shares.", "caution": "Some of these results are doubtful; see the notes after them.", "zero_of_the_shifts": "The blank only adds HfO₂ to HfO₂, which should shift nothing, yet its vacuum step lies 0.26 ± 0.05 V from that of the stack with no layer, for an unknown cause. So the zero of these shifts is unsure by about that much, and those from the blank were mostly more negative than the measured ones.", "threshold_shift_of_all_cells_V": {"mean": -0.595, "standard_error": 0.078, "cells": 128, "mean_from_the_stack_with_no_layer": -0.33}, "r2SCAN": {"vacuum_step_hafnia_less_silica_eV": -0.515, "slab_gap_eV": 4.34, "highest_filled_state_shares": {"O": 0.95, "Si": 0.0, "Hf": 0.05, "Ca": 0.0, "Dy": 0.0}, "lowest_empty_state_shares": {"O": 0.41, "Si": 0.0, "Hf": 0.57, "Ca": 0.0, "Dy": 0.01}, "threshold_shift_V": -1.408, "largest_force_left_eV_per_angstrom": 0.097, "dopants": {"Ca": {"effective_coordination_number": 4.87, "oxygen_bond_angstrom": 2.321, "share_of_its_oxygens_on_Si": 0.83, "share_of_its_oxygens_on_Hf": 0.33}, "Dy": {"effective_coordination_number": 6.07, "oxygen_bond_angstrom": 2.292, "share_of_its_oxygens_on_Si": 0.35, "share_of_its_oxygens_on_Hf": 0.77}}, "Si_O_Si_bridges": 42, "oxygens_on_one_Si": 12, "O_O_bonds": 0}, "structure_from_the_learned_potentials": {"cell_angstrom": [10.5, 10.5, 29.0], "elements": "O O O O O Si O Si O O O O Si O Si O Si O Si O O O O Si O Si Si Si O Si O O O Si O Si Si O Si Si O O Si O O Si O Si O O O O O O O Si Si O O O O Si O O O O O O Si O O Si O O O O Hf O Hf Hf Hf Hf O O O O O O O Hf O O O O O O Hf O Hf Hf O O O O O O Hf O O O O Hf O Hf O O O Hf O Hf O O O O Hf O O O O O Hf Hf Hf O O Hf Hf O O Hf O Hf Hf Hf O O Ca O O Dy Ca Dy O Dy O O O O O Dy Dy Dy O", "tags": "1110100010101001100111111110100100011111110100100011001110100000010000101121112222212122212111212212111121221121212122222211221222121111121121121111111111111111111", "positions_angstrom": [[3.714, 2.026, 10.085], [2.571, 7.992, 10.234], [9.731, 7.086, 12.089], [7.817, 4.798, 8.106], [0.33, 4.567, 12.268], [1.522, 1.25, 6.355], [5.402, 3.393, 7.849], [4.64, 0.647, 6.486], [9.74, 8.734, 15.023], [2.52, 8.545, 5.535], [4.368, 4.444, 9.96], [1.077, 5.396, 6.836], [4.254, 0.62, 9.5], [9.558, 6.74, 8.067], [8.636, 4.002, 6.95], [9.508, 1.023, 9.425], [2.728, 8.047, 11.878], [3.071, 0.876, 6.241], [10.462, 2.067, 8.709], [7.263, 8.008, 12.476], [2.067, 9.342, 12.666], [7.805, 6.665, 10.178], [8.532, 3.878, 14.698], [0.423, 6.175, 12.752], [6.05, 2.41, 11.13], [2.375, 10.247, 14.009], [6.31, 0.828, 11.534], [1.106, 8.886, 6.253], [10.162, 6.942, 16.907], [4.436, 5.568, 5.854], [0.708, 10.421, 5.793], [0.643, 2.954, 9.943], [4.964, 9.688, 5.853], [10.241, 6.297, 6.648], [1.336, 2.779, 5.75], [9.836, 7.179, 15.368], [7.686, 5.203, 14.215], [9.115, 2.799, 11.481], [4.57, 3.11, 10.939], [9.2, 1.184, 11.005], [4.188, 7.801, 12.493], [9.668, 5.033, 9.979], [2.011, 4.146, 6.382], [10.165, 0.612, 12.122], [1.316, 8.785, 7.879], [4.153, 4.334, 8.334], [3.924, 0.255, 14.038], [5.995, 3.208, 6.325], [0.04, 7.7, 5.87], [4.352, 5.691, 7.475], [1.891, 6.685, 12.324], [2.03, 9.466, 15.409], [7.597, 3.036, 6.219], [9.241, 5.176, 5.981], [2.92, 10.272, 9.302], [10.214, 3.879, 10.9], [8.076, 6.815, 11.806], [9.753, 3.099, 7.691], [7.798, 0.416, 11.039], [5.626, 4.54, 5.46], [3.855, 8.33, 7.774], [4.02, 8.399, 6.144], [4.667, 7.1, 5.408], [5.421, 1.825, 5.721], [1.115, 1.322, 7.9], [5.236, 10.482, 10.629], [2.792, 3.655, 7.735], [5.012, 0.698, 8.071], [2.661, 8.774, 8.797], [3.067, 4.83, 5.34], [6.154, 5.539, 14.565], [8.626, 5.834, 9.036], [7.152, 7.256, 18.609], [3.2, 4.052, 18.281], [2.134, 1.928, 23.658], [2.348, 6.483, 17.337], [4.86, 3.436, 17.222], [5.732, 0.193, 19.916], [7.384, 8.325, 23.231], [2.132, 5.739, 22.136], [0.384, 8.326, 23.234], [0.384, 3.075, 23.234], [7.384, 6.852, 21.843], [7.096, 9.029, 15.471], [0.383, 9.577, 21.649], [5.413, 2.881, 15.356], [0.384, 1.604, 21.844], [5.635, 7.18, 23.658], [0.384, 4.327, 21.651], [3.921, 9.834, 19.481], [9.132, 9.619, 23.605], [0.29, 2.896, 15.864], [5.095, 5.416, 17.39], [10.294, 10.275, 17.414], [9.133, 1.928, 23.657], [6.05, 2.833, 18.68], [3.884, 8.325, 23.235], [7.383, 1.603, 21.843], [9.004, 3.474, 16.773], [5.633, 5.739, 22.136], [4.175, 7.996, 18.709], [9.61, 8.329, 19.523], [8.731, 3.072, 19.183], [4.523, 7.912, 15.685], [2.133, 7.179, 23.66], [0.132, 4.552, 17.928], [5.632, 0.49, 22.133], [9.133, 7.178, 23.659], [8.105, 1.695, 17.046], [2.203, 0.201, 20.086], [3.881, 4.325, 21.652], [0.357, 10.096, 19.373], [7.383, 9.576, 21.648], [3.022, 8.363, 16.893], [3.882, 9.575, 21.65], [9.013, 0.789, 14.681], [2.131, 9.62, 23.608], [2.133, 0.49, 22.134], [0.384, 6.853, 21.845], [9.134, 0.49, 22.132], [5.633, 1.929, 23.658], [5.633, 4.371, 23.61], [9.414, 5.628, 19.978], [8.97, 0.366, 20.032], [7.383, 3.075, 23.234], [3.884, 1.603, 21.845], [1.483, 8.514, 18.704], [3.883, 6.852, 21.847], [7.381, 4.326, 21.651], [2.13, 4.37, 23.611], [7.438, 1.404, 18.952], [9.134, 5.739, 22.135], [7.716, 8.799, 19.619], [7.874, 5.38, 12.583], [3.135, 2.442, 16.36], [3.805, 2.482, 14.378], [3.758, 5.874, 19.008], [9.133, 4.368, 23.607], [3.317, 10.305, 17.64], [8.596, 10.171, 16.238], [5.634, 9.621, 23.607], [0.116, 3.543, 19.624], [0.368, 6.776, 18.795], [3.884, 3.074, 23.235], [8.384, 6.5, 15.003], [6.363, 0.391, 13.055], [8.771, 9.599, 13.122], [2.914, 4.301, 14.575], [5.431, 5.677, 20.086], [5.534, 9.062, 13.88], [4.199, 5.627, 13.376], [7.328, 5.026, 19.282], [7.477, 10.002, 18.075], [1.518, 1.032, 16.702], [0.357, 6.279, 14.386], [4.083, 3.421, 12.436], [7.741, 4.894, 17.138], [1.895, 5.82, 19.941], [0.741, 1.871, 18.795], [10.146, 2.278, 13.79], [1.88, 4.466, 16.461], [6.489, 6.908, 16.463], [1.654, 1.224, 14.182]]}, "structure_after_r2SCAN": {"cell_angstrom": [10.5, 10.5, 29.0], "elements": "O O O O O Si O Si O O O O Si O Si O Si O Si O O O O Si O Si Si Si O Si O O O Si O Si Si O Si Si O O Si O O Si O Si O O O O O O O Si Si O O O O Si O O O O O O Si O O Si O O O O Hf O Hf Hf Hf Hf O O O O O O O Hf O O O O O O Hf O Hf Hf O O O O O O Hf O O O O Hf O Hf O O O Hf O Hf O O O O Hf O O O O O Hf Hf Hf O O Hf Hf O O Hf O Hf Hf Hf O O Ca O O Dy Ca Dy O Dy O O O O O Dy Dy Dy O", "tags": "1110100010101001100111111110100100011111110100100011001110100000010000101121112222212122212111212212111121221121212122222211221222121111121121121111111111111111111", "positions_angstrom": [[3.618, 2.064, 9.954], [2.446, 7.873, 10.124], [9.383, 6.927, 12.112], [7.817, 4.798, 8.106], [0.022, 4.414, 12.308], [1.522, 1.25, 6.355], [5.402, 3.393, 7.849], [4.64, 0.647, 6.486], [9.249, 8.49, 14.812], [2.52, 8.545, 5.535], [4.332, 4.455, 9.955], [1.077, 5.396, 6.836], [4.161, 0.638, 9.452], [9.558, 6.74, 8.067], [8.636, 4.002, 6.95], [9.434, 0.988, 9.271], [2.411, 7.892, 11.755], [3.071, 0.876, 6.241], [10.462, 2.067, 8.709], [6.912, 7.864, 12.344], [1.687, 9.211, 12.402], [7.684, 6.625, 10.083], [8.057, 3.593, 14.444], [0.097, 6.026, 12.738], [5.848, 2.378, 11.226], [1.993, 10.084, 13.762], [6.126, 0.778, 11.506], [1.106, 8.886, 6.253], [9.505, 6.776, 16.778], [4.436, 5.568, 5.854], [0.708, 10.421, 5.793], [0.574, 2.897, 9.994], [4.964, 9.688, 5.853], [10.241, 6.297, 6.648], [1.336, 2.779, 5.75], [9.333, 6.956, 15.215], [7.24, 4.931, 13.981], [8.873, 2.722, 11.271], [4.403, 3.104, 10.92], [8.962, 1.105, 10.803], [3.834, 7.632, 12.42], [9.666, 5.034, 9.969], [2.011, 4.146, 6.382], [9.85, 0.492, 11.956], [1.316, 8.785, 7.879], [4.153, 4.334, 8.334], [3.55, 0.081, 13.777], [5.995, 3.208, 6.325], [0.04, 7.7, 5.87], [4.352, 5.691, 7.475], [1.524, 6.559, 12.206], [1.583, 9.248, 15.1], [7.597, 3.036, 6.219], [9.241, 5.176, 5.981], [2.842, 10.27, 9.289], [10.046, 3.797, 10.87], [7.753, 6.67, 11.725], [9.753, 3.099, 7.691], [7.53, 0.407, 10.78], [5.626, 4.54, 5.46], [3.855, 8.33, 7.774], [4.02, 8.399, 6.144], [4.667, 7.1, 5.408], [5.421, 1.825, 5.721], [1.115, 1.322, 7.9], [5.017, 10.459, 10.64], [2.792, 3.655, 7.735], [5.012, 0.698, 8.071], [2.661, 8.774, 8.797], [3.067, 4.83, 5.34], [5.716, 5.256, 14.336], [8.626, 5.834, 9.036], [6.548, 6.93, 18.374], [2.6, 3.8, 18.053], [1.471, 1.609, 23.387], [1.768, 6.249, 17.044], [4.275, 3.186, 17.015], [5.078, -0.115, 19.632], [6.721, 8.006, 22.96], [1.47, 5.42, 21.865], [-0.279, 8.008, 22.963], [-0.279, 2.756, 22.962], [6.721, 6.533, 21.572], [6.607, 8.703, 15.322], [-0.28, 9.258, 21.378], [4.874, 2.657, 15.172], [-0.278, 1.285, 21.572], [4.972, 6.861, 23.386], [-0.279, 4.008, 21.38], [3.254, 9.539, 19.221], [8.469, 9.3, 23.333], [-0.244, 2.627, 15.683], [4.492, 5.166, 17.14], [9.747, 9.956, 17.181], [8.47, 1.609, 23.386], [5.471, 2.574, 18.458], [3.222, 8.006, 22.963], [6.72, 1.284, 21.572], [8.43, 3.178, 16.564], [4.97, 5.42, 21.864], [3.589, 7.724, 18.413], [8.952, 8.049, 19.302], [8.133, 2.781, 18.888], [4.018, 7.595, 15.392], [1.47, 6.86, 23.388], [-0.486, 4.318, 17.673], [4.97, 0.171, 21.862], [8.471, 6.859, 23.388], [7.507, 1.394, 16.791], [1.558, -0.041, 19.816], [3.219, 4.006, 21.381], [-0.265, 9.789, 19.143], [6.72, 9.257, 21.376], [2.525, 8.07, 16.578], [3.219, 9.256, 21.379], [8.67, 0.54, 14.515], [1.468, 9.301, 23.336], [1.47, 0.171, 21.863], [-0.279, 6.534, 21.573], [8.471, 0.172, 21.861], [4.97, 1.61, 23.387], [4.97, 4.052, 23.338], [8.763, 5.315, 19.728], [8.333, 0.082, 19.768], [6.72, 2.756, 22.963], [3.221, 1.284, 21.573], [0.897, 8.204, 18.601], [3.22, 6.533, 21.576], [6.718, 4.007, 21.379], [1.468, 4.051, 23.339], [6.828, 1.107, 18.696], [8.471, 5.42, 21.863], [7.056, 8.499, 19.362], [7.473, 5.191, 12.363], [2.58, 2.194, 16.138], [3.271, 2.304, 14.173], [3.134, 5.633, 18.753], [8.47, 4.05, 23.336], [2.698, 10.01, 17.371], [8.069, 9.913, 16.025], [4.971, 9.302, 23.336], [-0.482, 3.283, 19.358], [-0.281, 6.513, 18.63], [3.221, 2.756, 22.964], [7.95, 6.204, 14.776], [6.248, 0.201, 12.972], [8.509, 9.424, 12.896], [2.335, 4.087, 14.374], [4.788, 5.38, 19.818], [5.196, 8.907, 13.681], [3.708, 5.53, 13.417], [6.692, 4.711, 19.029], [6.885, 9.708, 17.821], [0.951, 0.758, 16.465], [0.01, 6.107, 14.366], [3.73, 3.357, 12.342], [7.136, 4.578, 16.867], [1.253, 5.486, 19.677], [0.126, 1.632, 18.486], [9.716, 2.1, 13.624], [1.303, 4.2, 16.265], [5.977, 6.6, 16.231], [1.264, 1.054, 13.947]]}, "notes_on_the_results": {"known_limit": "Where our DFT code holds a lanthanide's 4f shell in the core, it uses pslibrary's PAW files with an added f projector. That projector was set by agreement with VASP, so a repeat in VASP isn't wholly independent. "}, "run_times": ["melt and quench of 2 cells with the learned potential PET-MAD, 64 runs (163 atoms): 2,611 to 8,496 s each on 4 vCPUs (AMD EPYC, Intel Xeon).", "r²SCAN relaxation in our DFT code, 128 runs (163 atoms): 133 to 1,072 s each on 16 vCPUs (AMD EPYC, Intel Xeon).", "HSE06 single point in our DFT code, 4 runs (163 atoms): 507 to 1,267 s each on 16 vCPUs (AMD EPYC, Intel Xeon)."]}